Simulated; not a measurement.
{"formula": "Na2Te", "space_group": "Fm-3m", "property": "the cohesive energy, and the share of it that comes from correlation", "method": {"name": "AFQMC on cohesion, starting from the crystal as relaxed in r²SCAN+rVV10", "program": "Our DFT code; VASP 6.6.1", "as_run": ["Our DFT code calculated the energy by auxiliary-field quantum Monte Carlo (AFQMC) for the structure that r²SCAN+rVV10 relaxed, in a supercell of 12 atoms at one k-point, with a basis made from PBEsol's orbitals. VASP carried it to the infinite crystal by the random-phase approximation (RPA) on Hartree–Fock orbitals."], "by_quantity": ["cohesive energy: AFQMC"], "in_general": "Auxiliary-field quantum Monte Carlo (AFQMC), without a constraint, in a supercell of up to 168 electrons, carried to the infinite crystal by Hartree–Fock and the random-phase approximation (RPA). It leaves out vibrations and spin–orbit coupling. Our DFT code does the random walk, with harder atomic datasets than a ground state's, at their own cutoff. VASP gives Hartree–Fock and the RPA. Our own scripts choose the supercells, extrapolate in the basis and the k-mesh, and add the parts.", "caveats": ["The error is judged from tests against measurements, the walk's noise and the supercell's shape."]}, "notes": ["Our DFT code calculated the energy by auxiliary-field quantum Monte Carlo (AFQMC) for the structure that r²SCAN+rVV10 relaxed, in a supercell of 12 atoms at one k-point, with a basis made from PBEsol's orbitals. VASP carried it to the infinite crystal by the random-phase approximation (RPA) on Hartree–Fock orbitals.", "All of these leave out spin–orbit coupling, which lowers a free atom of Te. That would make a measured cohesive energy lower by up to 0.09 eV per atom, which the error doesn't include.", "The error is judged from tests against measurements, the walk's noise and the supercell's shape. Much of it cancels between two forms of one formula, whose corrections have differed by about 0.02 eV per atom in our runs. The walk had 260 orbitals, and was carried to a complete basis by walking with more for each electron in a cell of 3 atoms."], "caution": "Some of these results are doubtful; see the notes after them.", "structure": {"cell": {"a": 7.239}, "sites": [["Na", "8c", 0.25, 0.25, 0.25], ["Te", "4a", 0, 0, 0]], "relaxed_in": "r²SCAN+rVV10", "starting_structure": "a measured one from the Crystallography Open Database"}, "values": {"cohesive_energy_by_AFQMC_in_eV_per_atom": 2.67, "correction_by_AFQMC_to_the_cohesive_energy_in_eV_per_atom": -0.02, "share_of_the_cohesive_energy_that_comes_from_correlation_in_%": 33}, "notes_on_the_results": {"notes": ["Cohesive energy by AFQMC: 2.67 ± 0.06 eV per atom, from free atoms that are calculated in the same way, without zero-point motion.", "r²SCAN+rVV10 itself gives 2.69 eV per atom, so the correction by AFQMC is −0.02 ± 0.06.", "That correction is no more than its error, so it doesn't settle whether the two methods disagree.", "On the same structure, Hartree–Fock gives 1.79 eV per atom, and with the RPA's correlation on its orbitals it gives 2.46. The walk adds 0.21 to that, since the RPA overstates the free atoms' correlation more than the crystal's. So correlation gives 33 ± 1% of the cohesive energy."], "on_the_method": {"uncertainty_of_the_calculation": {"cohesive energy": "0.06 eV per atom"}}}, "run_times": {"this_calculation": ["Our DFT code, PBEsol ground state (3 atoms, 36 k-points): 1 s on 4 vCPUs (AMD EPYC).", "Our DFT code, free-projection AFQMC energy with its PBEsol orbitals (12 atoms, 1 k-point, 80 correlated electrons, 260 orbitals, statistical error of 0.4 meV per atom): 13 min on 32 vCPUs (AMD EPYC).", "Our DFT code, free-projection AFQMC energy with its PBEsol orbitals, 3 runs (3 atoms, 1 k-point, 20 correlated electrons): from 21 s (65 orbitals, statistical error of 0.9 meV per atom) to 11 min (230 orbitals, statistical error of 1.1 meV per atom) on 16 vCPUs, summing to 13 min."]}}